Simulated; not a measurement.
{"step": "Ir(CH3C(O)CC(CH3)O)* → Ir* + CH3C(O)CC(CH3)O*", "face": "Ir(111)", "about": "Part of a network of reactions for the thermal atomic layer deposition of Ir on itself. The slab was cut from the crystal at rev-vdW-DF2's lattice (a = 3.859 Å), and is 11.1 Å thick, with its lowest 67% of atoms held. In rev-vdW-DF2's tests of this slab with Cl, CO and an adatom, a finer k-mesh than the energies' moved an energy of adsorption by up to 0.02 eV (1.0%), a wider cell (where the site was the same) by 0.05 eV (2.3%), and more held layers by 0.06 eV (2.9%), where the percentages are of those energies' mean size.", "method": "Plane-wave PAW DFT in our DFT code. rev-vdW-DF2 made the structures and vibrations, from starts that learned potentials proposed, and r²SCAN+rVV10, optB88-vdW and RPBE are single points on those structures. optB88-vdW is close kin to rev-vdW-DF2, so their agreement shows little, and RPBE has no dispersion, so it binds large fragments too weakly. A star marks what is adsorbed. Each fragment is alone in its cell on a clean face, where a film that grows is crowded and rough. Energies are electronic, with no zero-point energy unless they say so. The slab is Ir96, with its lowest 64 atoms held, in a cell of 1.03 nm² by 30 Å, with a dipole correction. Its k-mesh is 2×2 shifted for structures and 3×3 shifted for energies, which are extrapolated from a Gaussian smearing of 0.2 eV. Each energy had a search for lower electronic states. rev-vdW-DF2's also tested for a magnet, and the other methods have spin only where it found one. Wavenumbers are with the slab held still, so by the reduced mass the stretch of a bond to one of its atoms is too low, by up to about half where that atom is much the lighter. Reactants and products are each at their lowest found, and apart, from runs that aren't among those timed here. Atoms count as bonded within 1.22 times the sum of their covalent radii plus 0.1 Å, and hollows of different stacking aren't told apart.", "search": "The learned potential PET-MAD began 32 scans, and refined the lowest, which it also tried at 24 other places. Another learned potential climbed from 32 copies of the lowest tops. DFT tried 4 of the lowest paths, and a lower one may exist. Moves between sites and conformers are taken to be faster than the step. One calculator jumped between all these structures, which is the likely cause of any warning on its trajectory's energy.", "known_errors": ["Against 15 barriers of small molecules on Ru, Rh, Ir and NiAl, derived from measurements (three are those of functionals that match molecular beams, one of them RPBE), the mean absolute error was 0.41 eV (46% of the mean size) in rev-vdW-DF2, 0.50 (55%) in r²SCAN+rVV10, 0.35 (39%) in optB88-vdW and 0.16 (18%) in RPBE. On average rev-vdW-DF2 put the 7 from the gas 0.56 eV (77%) too low, the 5 splittings on the surface 0.29 eV (31%) too low and the 3 recombinations 0.28 eV (22%) too high. In rev-vdW-DF2, 29 differences between them of over 0.2 eV (0.87 on average) were 58% off, and 86% had the right sign. So rev-vdW-DF2 missed our pass mark (0.2 eV and 25%, with differences under 50% off and 85% right in sign). RPBE met it. Trends between faces are barely tested. No measured case had a halogen, a precursor or a large ligand, or was on Mo or a silicide.", "In all 26 whole reactions that were checked against tabulated enthalpies (of metal halides, carbonyls and RuO₄), all four methods put the way from the gaseous precursor to the film too far uphill, by a mean 1.6 to 1.9 eV a molecule (47% to 57% of the mean size). Their spread doesn't show this error, and how it's shared among the steps is unknown.", "A random 162 steps were searched again on PET-MAD alone, about three times as hard and from another seed. In rev-vdW-DF2 its top was over 0.1 eV lower (about 14% of a typical barrier) in 24, and that much higher in 11. Only 10 of the lower ones were converged saddles that lead to the products, and those were at most 0.5 eV lower.", "As a test of the program alone, VASP made r²SCAN+rVV10 single points on the same structures for 1099 steps of smaller fragments without spin. Its barriers differed from our DFT code's by a mean 0.004 eV (0.6% of their mean size), and by at most 0.03."], "outcome": "The top is a saddle that was converged on DFT's forces, with a negative curvature along its mode. DFT relaxations from its two sides gave the structures before and after it. Those could stop at 0.05 eV/Å, so either may be a shelf and no true minimum.", "top_above_the_reactants_eV": {"rev-vdW-DF2": 0.93, "r²SCAN+rVV10": 0.97, "optB88-vdW": 0.83, "RPBE": 0.78, "range": "0.19 eV, 22% of their mean size (0.14 eV without RPBE)"}, "reaction_energy_eV": {"rev-vdW-DF2": 0.32, "r²SCAN+rVV10": 0.33, "optB88-vdW": 0.27, "RPBE": 0.18, "range": "0.15 eV, 55% of their mean size (0.06 eV without RPBE)", "signs": "agree"}, "rates": {"about": "By transition-state theory, at kT/h over the highest in free energy of the top and the two sides, with no tunnelling, diffusion or count of equivalent paths. Where two fragments meet, a constant is per site, and is to be multiplied by both coverages. The adsorbate's atoms vibrate harmonically on a rigid slab, with imaginary modes and those under 50 cm⁻¹ raised to that, which understates the entropy of what is loosely bound.", "°C": [200, 300, 400], "forward": {"rev-vdW-DF2_zero_point_change_to_the_top_eV": -0.02, "rev-vdW-DF2_prefactor_over_the_top_at_300_°C_per_s": "3.2e+13", "log10_rate_constant_per_s": {"rev-vdW-DF2": [3.7, 5.5, 6.7], "r²SCAN+rVV10": [3.3, 5.1, 6.4], "optB88-vdW": [4.8, 6.3, 7.4], "RPBE": [5.2, 6.7, 7.8], "range": [1.9, 1.6, 1.4], "range_without_RPBE": [1.5, 1.2, 1.0]}}, "backward": {"rev-vdW-DF2_zero_point_change_to_the_top_eV": -0.04, "rev-vdW-DF2_prefactor_over_the_top_at_300_°C_per_s": "5.2e+12", "log10_rate_constant_per_s": {"rev-vdW-DF2": [6.7, 7.7, 8.5], "r²SCAN+rVV10": [6.4, 7.5, 8.3], "optB88-vdW": [7.1, 8.1, 8.8], "RPBE": [6.6, 7.7, 8.5], "range": [0.7, 0.6, 0.5], "range_without_RPBE": [0.7, 0.6, 0.5]}}}, "in_rev-vdW-DF2": {"apart": {"Ir(CH3C(O)CC(CH3)O)*": "Ir to 3 Ir; C to 1 Ir; C to 2 Ir; O to 1 Ir", "Ir*": "Ir to 3 Ir", "CH3C(O)CC(CH3)O*": "O to 1 Ir (×2); C to 2 Ir"}, "along_the_path": {"before": {"eV_against_the_top_on_the_structures_mesh": -0.88, "parting_Ir1–O7_Å": 1.9, "bonded": "Ir to 3 Ir; C to 1 Ir; C to 2 Ir; O to 1 Ir"}, "top": {"eV_against_the_top_on_the_structures_mesh": 0.0, "parting_Ir1–O7_Å": 2.68, "bonded": "Ir to 3 Ir; C to 2 Ir; O to 1 Ir"}, "after": {"eV_against_the_top_on_the_structures_mesh": -0.43, "parting_Ir1–O7_Å": 3.3, "bonded": "Ir to 3 Ir; O to 1 Ir (×2); C to 2 Ir"}}, "at_the_top": {"bonds_to_the_slab_Å": {"Ir1–Ir(s)": [2.42, 2.46, 2.49], "C8–Ir(s)": [2.14, 2.16], "O14–Ir(s)": [2.07]}, "own_bonds_Å": {"C2–C6": 1.52, "C6–O7": 1.25, "C6–C8": 1.51, "C8–C9": 1.45, "C9–C10": 1.5, "C9–O14": 1.27}, "bader_charge_e": -0.5, "bader_charges_e": {"Ir1": 0.03, "C2": -0.01, "C6": 0.89, "O7": -1.12, "C8": -0.26, "C9": 0.78, "C10": 0.01, "O14": -1.04}, "work_function_eV": {"clean": 5.75, "with_it": 4.36}, "d_band_centre_of_the_bonded_atoms_when_clean_eV": -2.13, "largest_move_of_a_slab_atom_Å": 0.15, "wavenumbers_cm-1": "91i 57 78 95 96 107 124 161 163 165 192 222 245 298 397 484 506 546 603 624 812 925 959 985 995 998 1142 1246 1323 1341 1390 1407 1414 1429 1449 1517 2937 2946 2998 3011 3044 3051", "structure_Å": "Ir1 0.00 0.00 1.83; C2 -4.14 2.33 3.37; H3 -4.68 1.45 2.99; H4 -3.89 2.14 4.42; H5 -4.80 3.20 3.28; C6 -2.86 2.48 2.57; O7 -2.03 1.55 2.65; C8 -2.66 3.74 1.78; C9 -2.53 4.93 2.60; C10 -2.31 4.87 4.08; H11 -3.27 4.72 4.60; H12 -1.66 4.02 4.35; H13 -1.87 5.81 4.43; O14 -2.56 6.11 2.11; Ir(s) -1.39 -0.97 0.05; Ir(s) 1.52 -0.90 0.08; Ir(s) 0.11 1.61 0.03; Ir(s) -4.01 3.84 0.12; Ir(s) -1.30 3.85 0.11; Ir(s) -2.64 6.24 0.05"}}, "run_times": ["a search for a fragment's poses with the learned potential PET-MAD (110 atoms): 334 s on 16 vCPUs (AMD EPYC).", "a search for a step's saddles with the learned potential PET-MAD (110 atoms): 815 s on 16 vCPUs (AMD EPYC).", "rev-vdW-DF2 search for a saddle and its ends in our DFT code, with the learned potential PET-MAD choosing the steps, 2 runs (110 atoms): 700 to 1,020 s each on 16 vCPUs (AMD EPYC).", "rev-vdW-DF2 relaxation of a slab in our DFT code (96 atoms): 58 s on 16 vCPUs (AMD EPYC).", "rev-vdW-DF2 single point on a slab in our DFT code, with a search for lower electronic states, 3 runs (96 to 110 atoms): 37 to 488 s each on 16 vCPUs (AMD EPYC).", "r²SCAN+rVV10 single point on a slab in our DFT code, with a search for lower electronic states, 2 runs (96 to 110 atoms): 246 to 276 s each on 16 vCPUs (AMD EPYC).", "optB88-vdW single point on a slab in our DFT code, with a search for lower electronic states, 2 runs (96 to 110 atoms): 67 to 70 s each on 16 vCPUs (AMD EPYC).", "RPBE single point on a slab in our DFT code, with a search for lower electronic states, 2 runs (96 to 110 atoms): 52 to 64 s each on 16 vCPUs (AMD EPYC).", "searches for saddles and their ends with a learned potential, and not DFT (110 atoms): 27 s on one shared H100.", "rev-vdW-DF2 force constants of an adsorbate by finite differences in our DFT code, 3 runs (110 atoms): 500 to 808 s each on 16 vCPUs (AMD EPYC)."]}